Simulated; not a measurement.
{"formula": "LaY2Al2", "space_group": "P4/mbm", "property": "orbital make-up of the electronic states", "method": {"name": "r²SCAN, with Löwdin's projections of the states", "program": "our DFT code", "known_error": "In our tests on 61 crystals, our DFT code and VASP agreed within 0.05 eV on a centre and 1 point on a share nine times in ten, but another choice of orbitals often changes a share by 10 to 60% of itself, and typically moves a centre by 0.1 eV, or by 0.3 for an early metal's d and 0.7 for a metal's p."}, "notes": ["Our DFT code projects the states on free atoms' orbitals, made orthogonal by Löwdin's method, and our own script averages over energy, so counts and shares are approximate.", "A shell's centre is the mean energy of the middle 80% of its filled states, over all its element's atoms, and its marks are the means around their 10% and 90% points. Its count includes its share of the bonds, so a formally empty shell has one too.", "Energies are from the Fermi level, and states are counted down to −12 eV, or −17 for La 5d, Y 4d and Al 3p. A shell may have gaps between its marks, so its centre is a mean and needn't be a level. Weight in a distant band can pull a mark far out, and the centre too.", "Densities of states are of both spins, and are converged to about 5%, except beside narrow peaks and in dips. Those at the Fermi level are averaged over about 0.1 eV, so beside a steep edge they take in its tail.", "The rest of the states lies in shells that aren't named, such as most elements' outer s, or in no orbital, as between the atoms. Most metals' empty p shells aren't projected on, so their neighbours' counts and shares take in part of that weight.", "The d shells of La and Y are wide enough to take in part of the neighbours' states, so their weight in the filled states and at the Fermi level can be too high.", "The f shell of La is empty in the free atom, so its count is mixed in from other states, and its weight in the filled states and at the Fermi level depends much on the projection."], "caution": "The crystal's structure or ground state is in some doubt; see the notes after the results.", "values": {"filled_shells": {"La 5d": {"electrons_per_atom": 2.4, "centre_eV": -1.0, "lower_mark_eV": -3.3, "upper_mark_eV": -0.2}, "La 4f": {"electrons_per_atom": 0.1, "centre_eV": -0.63, "lower_mark_eV": -2.0, "upper_mark_eV": -0.1}, "Y 4d": {"electrons_per_atom": 2.0, "centre_eV": -1.28, "lower_mark_eV": -4.4, "upper_mark_eV": -0.2}, "Al 3p": {"electrons_per_atom": 2.3, "centre_eV": -1.62, "lower_mark_eV": -4.3, "upper_mark_eV": -0.4}}, "states_at_the_fermi_level_per_eV_per_atom": 0.85, "mean_states_per_eV_per_atom_in_ranges_from_the_fermi_level": {"−1.5 to 0 eV": 1.03, "−0.3 to 0 eV": 1.15, "0 to 0.3 eV": 0.86, "0 to 1.5 eV": 0.83}, "shares_at_the_fermi_level_percent": {"Y 4d": 47, "La 5d": 27, "Al 3p": 16, "La 4f": 2, "the rest": 7}, "states_at_the_fermi_level_per_eV_per_atom_of_its_element": {"La 5d": 1.16, "La 4f": 0.1, "Y 4d": 1.01, "Al 3p": 0.34}}, "structure": {"cell": {"a": 8.583, "c": 3.699}, "sites": [["La", "2a", 0, 0, 0], ["Y", "4h", 0.1798, 0.6798, 0.5], ["Al", "4g", 0.3873, 0.8873, 0]], "relaxed_in": "r²SCAN", "starting_structure": "a calculated one from the Alexandria database"}, "ground_state": {"method": "r²SCAN", "program": "our DFT code", "energy_above_hull_meV_per_atom": 71, "magnetic_order": "antiferromagnetic"}, "notes_on_the_results": {"notes": ["Within 1.5 eV of the Fermi level the density of states, per eV and atom and averaged over about 0.1 eV, is highest (1.27) at −0.25 eV. It stays above half of that from −1.68 to +1.48 eV, which reaches beyond those 1.5 eV. Within 1.5 eV of the Fermi level it is lowest (0.63) at the upper end of that range.", "The remaining notes are on the crystal's structure and ground state.", "DFT often gives a metal weak moments that the real one lacks, so this one's may not be real."]}, "run_times": {"this_property": ["Our DFT code, r²SCAN single point with density of states, 2 runs (10 atoms, 160 k-points, 1,152-point k-mesh for the density of states, spin-polarised): 53 to 60 s each on 16 vCPUs (AMD EPYC)."]}}